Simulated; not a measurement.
{"formula": "C9H5N", "space_group": "P-1", "property": "band gap", "method": {"name": "HSE06, without phonons or spin–orbit coupling, but for the values that name the coupling", "program": "dft", "known_error": ""}, "notes": ["HSE06's band edges were sought on its k-mesh, at points where the ground state's bands lie at or near their edges, and where its own levels pointed to a narrower gap. So a place that symmetry doesn't fix is usually taken from those bands, and is only rough.", "Coordinates of k are in the reciprocal axes of the conventional cell."], "values": {"band_gap_eV": 3.79, "gap_type": "indirect", "valence_top_at": "near k = (0.12, 0.43, −0.45)", "conduction_bottom_at": "zone-boundary point k = (0, 0.5, 0)", "least_direct_gap_eV": 3.88, "least_direct_gap_at": "zone-boundary point k = (0, 0.5, 0)", "band_gap_with_spin_orbit_eV": 3.79}, "structure": {"cell": {"a": 3.731, "b": 8.783, "c": 10.18, "alpha": 104.53, "beta": 93.53, "gamma": 92.66}, "sites": [["C", "2i", 0.0221, 0.3953, 0.193], ["C", "2i", 0.058, 0.1409, 0.2995], ["C", "2i", 0.0778, 0.6029, 0.6779], ["C", "2i", 0.1492, 0.2568, 0.1136], ["C", "2i", 0.1661, 0.1264, 0.1694], ["C", "2i", 0.2596, 0.2495, 0.9823], ["C", "2i", 0.3575, 0.2424, 0.8691], ["C", "2i", 0.4263, 0.7665, 0.3668], ["C", "2i", 0.4683, 0.2361, 0.7442], ["H", "2i", -0.004, 0.501, 0.8456], ["H", "2i", 0.0688, 0.0415, 0.3448], ["H", "2i", 0.1751, 0.4965, 0.6144], ["H", "2i", 0.2645, 0.017, 0.1127], ["H", "2i", 0.3165, 0.7598, 0.4615], ["N", "2i", 0.0619, 0.727, 0.6244]], "relaxed_in": "r²SCAN+rVV10", "starting_structure": "a measured one from the Crystallography Open Database"}, "ground_state": {"method": "r²SCAN+rVV10", "program": "dft", "energy_above_hull_meV_per_atom": 469, "band_gap_eV": 3.06, "magnetic_order": "none"}, "notes_on_the_results": {"notes": ["Spin–orbit coupling doesn't change the gap in r²SCAN on this structure, and so is taken not to change HSE06's."]}, "run_times": {"this_property": ["HSE06 single point with band energies (30 atoms, 20 k-points, bands at 9 k-points): 24 s on 16 vCPUs (Intel Xeon).", "r²SCAN single point, 2 runs (30 atoms): 3 s (36 k-points) and 19 s (144 k-points) on 16 vCPUs.", "r²SCAN single point with band energies, 3 runs (30 atoms, 36 k-points): from 7 s (bands at 15 k-points) to 12 s (bands at 31 k-points) on 16 vCPUs (Intel Xeon), summing to 29 s.", "r²SCAN+SOC single point with band energies (30 atoms, 36 k-points, with a search for the band edges over many further k-points): 30 s on 16 vCPUs (Intel Xeon).", "Together these used 28 vCPU-minutes.", "Of these, the runs added for a study of the band edges with spin–orbit coupling (methods run: r²SCAN, r²SCAN+SOC) used 22 vCPU-minutes.", "A calculation may also rest on runs that weren't added for it."]}}